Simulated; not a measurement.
{"formula": "SrS", "space_group": "Fm-3m", "property": "the electronic and static permittivities, Born charges and optical vibrations at Γ", "method": {"name": "the dielectric response, starting from the crystal as relaxed in LDA", "program": "our DFT code", "run_in": "LDA", "as_run": ["Our DFT code calculated the response to a field and the vibrations at Γ by perturbation theory in LDA, for the relaxed crystal."], "by_quantity": ["birefringence: LDA, of the electrons alone, at long wavelengths; in size", "refractive index: LDA, of the electrons alone, at long wavelengths"], "in_general": "Perturbation theory gives the electronic permittivity and, except in most magnets, the Born charges. Where it can't take the ground state's functional, another stands in. Harmonic vibrations give the ions' part. Against measurements, r²SCAN's electronic permittivity was typically 5% off (HSE06's 2%), at worst 31% high or 66% low, and the top frequency 3%. Across 120 crystals, r²SCAN's static permittivity was typically 4% off below 20, and 21% above. Our DFT code gives the electrons' response and force constants. A repeat uses VASP. Our own scripts take slopes where runs give only forces or Berry phases, impose symmetry and sum rules, find the modes, and apply Gonze and Lee's formulas."}, "notes": ["Our DFT code calculated the response to a field and the vibrations at Γ by perturbation theory in LDA, for the relaxed crystal."], "values": {"electronic_permittivity": 4.99, "static_permittivity": 11.3, "refractive_index": 2.235, "birefringence": 0, "lowest_optical_vibration_at_Γ_in_cm⁻¹": 193, "highest_vibration_at_Γ_without_the_longitudinal_shift_in_cm⁻¹": 193, "highest_vibration_at_Γ_with_the_longitudinal_shift_in_cm⁻¹": 291}, "structure": {"cell": {"a": 5.904}, "sites": [["Sr", "4a", 0, 0, 0], ["S", "4b", 0.5, 0.5, 0.5]], "relaxed_in": "LDA", "starting_structure": "a measured one from the Crystallography Open Database"}, "notes_on_the_results": {"notes": ["Electronic permittivity ε∞, with the ions held: 4.99. Well below the gap and above the vibrations, the mean gives a refractive index of 2.235.", "Born charges in e, as means over directions: Sr +2.40, S −2.40.", "Static permittivity, with the ions free and the cell held: 11.3. The ions' part comes from the vibration at 193 cm⁻¹, whose kinetic energy is 73% S and 27% Sr.", "Optical vibrations at Γ, without the longitudinal shift, in cm⁻¹: 193* (×3). Those marked * are infrared-active. With the field that a long polar wave brings, the highest frequency in any direction is 291 cm⁻¹."]}, "run_times": {"this_calculation": ["Our DFT code, LDA DFPT Γ-point phonons, permittivity and Born charges with their ground state (2 atoms, 7×7×7 k-mesh, 8×8×8 k-mesh for the field's response in a reduced basis): 20 s on 4 vCPUs (Intel Xeon)."]}}